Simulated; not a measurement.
{"guest": "Si", "face": "ε-TaN(10-11)", "about": "Si on the face and between the atoms under it. That bears on whether it gathers at the face of a growing film of TaN, or is buried in it. The face was cut from the crystal with a = 5.21, c = 2.91 Å, with N outermost.", "coverage": "1 Si atom in the cell, or 1.2 on each nm²", "method": "Plane-wave PAW DFT in VASP 6.6.1, with its usual datasets at 450 eV. rev-vdW-DF2 made the structures, from the proposals of the learned potential PET-MAD. RPBE, BEEF-vdW and r²SCAN+rVV10 are single points on those, with all lengths scaled to each one's own lattice. The face is an ideal one, in a small cell with no other defect, and energies are electronic unless they say otherwise. The slab is Ta45N45, 11.6 Å thick with its lowest 33 atoms held, in a cell of 0.84 nm² by 25.2 Å. Its k-mesh is 2×2 shifted for structures and 4×4 shifted for energies, which are extrapolated from a Gaussian smearing of 0.2 eV, and have a dipole correction. The slab's runs have no spin, and each state was tested for a magnet from one start in rev-vdW-DF2. Against rev-vdW-DF2's, lengths are +0.8% in RPBE, +0.4% in BEEF-vdW, -0.2% in r²SCAN+rVV10. A depth is measured from the surface that a ball of radius 4 Å traces as it rolls over the film's nuclei. An atom is on the face where that is negative, shallow down to 2.15 Å, and deep from there to 4.3 Å.", "search": "PET-MAD relaxed 224 starts of the atom, on the face and under it, and found 13 minima that leave the other atoms on their sites. DFT relaxed the lowest few of each zone, and also started in up to three shallow holes where PET-MAD has no minimum. A zone's state is the lowest that ended there. Any structure in which whole planes of the film had slid was set aside, even if lower, since these values are for the unfaulted film. PET-MAD then tried 96 bands between near minima, and 48 pushes of the atom. A top is the highest saddle that DFT converged on the lowest route that was found between two states, and was followed down on both sides. A route may begin at any site on the face whose depth is less than −0.8 Å, since moves along the face are taken to be easier. A lower state or route may exist, and a hop this near the face needn't have the bulk's barrier. Last, as a test, each buried state with a film atom over 0.6 Å off its clean site was shaken at random, by about 0.08 Å an atom, and relaxed again. One such shake can miss an unstable state.", "known_errors": ["Our check against measurements, mostly quoted ones, had only lone atoms in pure metals, with no halogen and only two on a lattice site. It added the interstitials' zero-point energies. For the deepest H's energy against the enthalpy of solution in the bulk, in 14 cases (H), rev-vdW-DF2 was off by a mean 0.11 eV (24% of their mean size), and by 21% in the changes between them, which met our mark. The first figure is 42% in RPBE, 52% in BEEF-vdW and 23% in r²SCAN+rVV10. For the face's state against the deepest, beside the enthalpy of segregation, in 15 cases (C, S, Si and H), rev-vdW-DF2 was off by a mean 0.29 eV (23% of their mean size), and by 56% in the changes between them, which missed our mark. The first figure is 25% in RPBE, 25% in BEEF-vdW and 30% in r²SCAN+rVV10. Those on a lattice site were off by 0.70 eV (50%) and 0.75 eV (79%), against measurements that we had marked beforehand as weak.", "For the barriers against measured ones, most of which are of diffusion in the bulk and were set beside the inner hop's, in 15 cases (C, H, N and O), rev-vdW-DF2 was off by a mean 0.24 eV (18% of their mean size), and by 34% in the changes between them, which missed our mark. The first figure is 17% in RPBE, 19% in BEEF-vdW and 19% in r²SCAN+rVV10.", "In random samples, the differences between a case's states and tops moved by a mean 0.01 eV (1% of their mean size) and at most 0.10 eV, in 174 cases, with two more k-points each way in rev-vdW-DF2. Lone atoms' formation energies then moved by a mean 0.01 eV (1% of their mean size) and at most 0.14 eV, in 171 cases. The Bader charges' grid wasn't tested.", "Our DFT code, a second code with its own datasets, differed on the energies between states and tops by a mean 0.02 eV (1% of their mean size) and at most 0.14 eV, in 122 cases, and in r²SCAN+rVV10 by a mean 0.02 eV (1% of their mean size) and at most 0.15 eV, in 122 cases. It didn't repeat the formation energies.", "On lattice sites, a larger slab moved those differences in rev-vdW-DF2 by a mean 0.11 eV (13% of their mean size) and at most 0.53 eV, in 18 cases, and the formation energies by a mean 0.09 eV (5% of their mean size) and at most 0.59 eV, in 20 cases.", "Between the atoms, a larger slab moved those differences in rev-vdW-DF2 by a mean 0.08 eV (4% of their mean size) and at most 0.37 eV, in 9 cases, and the formation energies by a mean 0.05 eV (4% of their mean size) and at most 0.20 eV, in 9 cases.", "With three times the starts, on the same potential, 1 of 119 states and 1 of 15 tops were new or over 0.05 eV lower."], "states": {"on the face": {"formation_energy_eV": {"from": "solid Si", "rev-vdW-DF2": -0.37, "RPBE": -0.28, "BEEF-vdW": -0.31, "r²SCAN+rVV10": -0.34, "range": "0.09 eV, 28% of their mean size", "signs": "agree"}, "in_rev-vdW-DF2": {"depth_Å": -2.18, "height_over_the_clean_face's_outermost_atoms_Å": 0.99, "nearest_neighbours_Å": {"Ta": [2.6, 2.7, 2.75, 3.13], "N": [2.94, 2.99]}, "bader_charge_e": -0.61, "largest_move_of_a_film_atom_Å": 0.16, "strain_energy_of_the_film_without_its_guests_on_the_structures_mesh_eV": 0.39, "wavenumbers_cm-1": "167 224 290", "it_and_its_neighbours_Å": "Si 0.00 0.00 0.99; Ta -0.86 -1.67 -0.80; Ta -1.71 1.48 -0.48; Ta 1.11 1.15 -1.25; N 2.69 0.57 -0.03; N -0.83 0.11 -1.88; Ta 2.39 -1.36 -0.49"}}, "shallow": "No minimum was found that leaves the other atoms on their sites. DFT's starts there ended 1 on the face and 4 with one of the film's atoms moved by over 1.5 Å. The lowest structure at that depth, with one of the film's atoms moved by over 1.5 Å, lies +3.03 eV from the state on the face, in rev-vdW-DF2 on the structures' mesh.", "deep": {"formation_energy_eV": {"from": "solid Si", "rev-vdW-DF2": 7.41, "RPBE": 7.42, "BEEF-vdW": 7.47, "r²SCAN+rVV10": 7.96, "range": "0.55 eV, 7% of their mean size", "signs": "agree"}, "energy_over_that_on_the_face_eV": {"rev-vdW-DF2": 7.78, "RPBE": 7.7, "BEEF-vdW": 7.78, "r²SCAN+rVV10": 8.29, "range": "0.59 eV, 7% of their mean size", "signs": "agree"}, "in_rev-vdW-DF2": {"depth_Å": 3.56, "height_over_the_clean_face's_outermost_atoms_Å": -4.19, "nearest_neighbours_Å": {"N": [1.72], "Ta": [2.31, 2.4, 2.66, 2.67]}, "bader_charge_e": 0.48, "largest_move_of_a_film_atom_Å": 1.37, "strain_energy_of_the_film_without_its_guests_on_the_structures_mesh_eV": 6.66, "wavenumbers_cm-1": "209 471 585", "it_and_its_neighbours_Å": "Si 0.00 0.00 -4.19; N 0.22 1.70 -4.39; Ta 0.37 -0.83 -2.08; Ta -0.72 -1.59 -5.84; Ta -1.71 1.67 -5.37; Ta 1.23 1.23 -6.22"}}}, "barriers": {"rates": "By transition-state theory for one atom, at kT/h over the highest in free energy of the top and the two states, with no tunnelling or count of equivalent paths. Only that atom vibrates, harmonically and as in rev-vdW-DF2, with modes under 50 cm⁻¹ raised to that. At a top it has the two modes across its own motion.", "°C": [200, 300, 400], "from the face to the deep state": {"route": "PET-MAD's route has 8 saddles, of which DFT tried the highest 3.", "inward": {"barrier_eV": {"rev-vdW-DF2": 8.52, "RPBE": 8.11, "BEEF-vdW": 8.23, "r²SCAN+rVV10": 8.91, "range": "0.80 eV, 9% of their mean size"}, "rev-vdW-DF2_zero_point_change_to_the_top_eV": 0.02, "rev-vdW-DF2_prefactor_at_300_°C_per_s": "1.8e+12", "log10_rate_constant_per_s": {"rev-vdW-DF2": [-78.7, -62.9, -51.7], "RPBE": [-74.3, -59.3, -48.6], "BEEF-vdW": [-75.7, -60.3, -49.6], "r²SCAN+rVV10": [-82.9, -66.3, -54.7], "range": [8.6, 7.0, 6.1]}}, "outward": {"no_single_barrier_or_rate": "In rev-vdW-DF2 on the structures' mesh, the route passes a minimum 0.94 eV under this state, at a depth of 2.8 Å, from which it has to climb 1.68 eV. That minimum would hold the atom, and the top's height wouldn't give the time that this way takes.", "top_over_this_state_eV": {"rev-vdW-DF2": 0.74, "RPBE": 0.41, "BEEF-vdW": 0.46, "r²SCAN+rVV10": 0.62, "range": "0.33 eV, 59% of their mean size"}}, "top_in_rev-vdW-DF2": {"depth_Å": 2.11, "height_over_the_clean_face's_outermost_atoms_Å": -2.66, "nearest_neighbours_Å": {"N": [1.76, 2.14], "Ta": [2.27, 2.42, 2.53, 2.58, 2.74]}, "bader_charge_e": 0.46, "largest_move_of_a_film_atom_Å": 1.91, "strain_energy_of_the_film_without_its_guests_on_the_structures_mesh_eV": 7.73, "wavenumbers_cm-1": "419 600", "it_and_its_neighbours_Å": "Si 0.00 0.00 -2.66; N -1.64 0.42 -2.17; N 2.06 0.04 -3.24; Ta 1.08 1.96 -3.00; Ta -1.75 -1.66 -2.79; Ta -0.83 -0.41 -0.30; Ta 1.28 -2.00 -3.68; Ta 2.18 -0.69 -1.16"}, "minima_on_its_two_sides_in_rev-vdW-DF2": {"outer": {"is": "with one of the film's atoms moved by over 1.5 Å", "depth_Å": 1.29, "eV_against_the_top_on_the_structures_mesh": -5.48}, "inner": {"is": "with one of the film's atoms moved by over 1.5 Å", "depth_Å": 2.81, "eV_against_the_top_on_the_structures_mesh": -1.68}}}}, "doubts": ["Some of these results are doubtful; see the notes after them."], "notes_on_the_results": {"doubts": ["The deep state has one of the film's atoms 1.4 Å off its site, so its energy includes that rearrangement.", "The deep state isn't the lowest that was found. A structure with one of the film's atoms moved by over 1.5 Å lies 1.17 eV lower, in rev-vdW-DF2 on the structures' mesh, and such structures weren't sought for themselves."]}, "run_times": ["rev-vdW-DF2 single points on a crystal at several volumes in VASP, 2 runs (2 to 6 atoms): 395 to 472 s each on 16 vCPUs (AMD EPYC).", "RPBE single points on a crystal at several volumes in VASP, 2 runs (2 to 6 atoms): 23 to 100 s each on 16 vCPUs (AMD EPYC).", "BEEF-vdW single points on a crystal at several volumes in VASP, 2 runs (2 to 6 atoms): 395 to 478 s each on 16 vCPUs (AMD EPYC).", "r²SCAN+rVV10 single points on a crystal at several volumes in VASP, 2 runs (2 to 6 atoms): 345 to 367 s each on 16 vCPUs (AMD EPYC, Intel Xeon).", "a search with the learned potential PET-MAD, 5 runs (90 to 91 atoms): 22 to 7,214 s each on 16 vCPUs (AMD EPYC).", "rev-vdW-DF2 relaxation of a slab in VASP, with the learned potential PET-MAD choosing the steps, 15 runs (90 to 91 atoms): 487 to 4,218 s each on 16 vCPUs (AMD EPYC, Intel Xeon).", "rev-vdW-DF2 single point on a slab in VASP, with Bader's charges by critic2, 5 runs (90 to 91 atoms): 880 to 1,498 s each on 16 vCPUs (AMD EPYC, Intel Xeon).", "RPBE, BEEF-vdW and r²SCAN+rVV10 single points on a slab in VASP, 4 runs (90 to 91 atoms): 4,599 to 7,768 s each on 16 vCPUs (AMD EPYC, Intel Xeon).", "rev-vdW-DF2 test for spin in VASP (90 atoms): 1,275 s on 16 vCPUs (Intel Xeon).", "rev-vdW-DF2 test for spin, force constants of a guest, and single point without it in VASP, 4 runs (91 atoms): 1,720 to 9,661 s each on 16 vCPUs (AMD EPYC).", "rev-vdW-DF2 search for a saddle in VASP, with the learned potential PET-MAD choosing the steps, 3 runs (91 atoms): 1,776 to 2,362 s each on 16 vCPUs (AMD EPYC, Intel Xeon).", "rev-vdW-DF2 relaxations from a saddle's two sides in VASP, with the learned potential PET-MAD choosing the steps (91 atoms): 6,915 s on 16 vCPUs (Intel Xeon)."]}